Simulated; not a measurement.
{"formula": "BaZnAs2O7", "space_group": "P2_1/c", "property": "Seebeck coefficient against doping and temperature", "of": {"carriers": "holes"}, "method": {"name": "Boltzmann equation at a constant relaxation time, on r²SCAN's bands with spin–orbit coupling", "program": "The DFT code and BoltzTraP2 26.3.1", "known_error": "In our only tests with gaps over 1 eV in r²SCAN, on three oxides and TiCoSb, whose gaps reach 2.2 eV, it fell short of all 14 measured coefficients, typically by a third. Our checks add no k-points between the lines that a note describes, so a value can occasionally be off by several times what they show, above all where many bands cross near an edge, as in a supercell."}, "notes": ["Each mass is that of one parabolic band with as many holes and the same conductivity or Seebeck coefficient.", "The values without an axis are for grains of all orientations side by side. In so low a symmetry the axes are the conductivity's principal ones, which are found anew at each doping and temperature.", "While one sign of carrier conducts, the coefficient depends on how the relaxation time changes with energy, and not on its length. The second set of values has scattering in proportion to the density of states, which in doped crystals missed measurements by more, nearly always falling short, and sometimes had the wrong sign.", "Doping only moves the Fermi level in the static crystal's bands, which is crude at 10²¹ per cm³. Phonon drag and polarons are left out, and whether the crystal can be so doped or so heated isn't calculated.", "The remaining notes are on the crystal's structure and ground state.", "The gap in r²SCAN is typically 20 to 30% too narrow, by our tests."], "caution": "Some of these results are doubtful; see the notes after them.", "values": {"net_doping_per_cm3": [1e+18, 1e+19, 1e+20, 1e+21], "seebeck_coefficient_microvolt_per_K": {"300 K": [736, 538, 340, 146], "600 K": [793, 594, 396, 198], "900 K": [822, 624, 425, 226]}, "seebeck_coefficient_with_scattering_by_density_of_states_microvolt_per_K": {"300 K": [708, 509, 312, 125], "600 K": [786, 588, 390, 196], "900 K": [819, 620, 422, 224]}, "seebeck_coefficient_by_axis_microvolt_per_K": {"best conducting": {"300 K": [734, 535, 338, 145], "600 K": [784, 585, 387, 186], "900 K": [808, 609, 411, 210]}, "second": {"300 K": [747, 548, 350, 152], "600 K": [799, 601, 402, 204], "900 K": [828, 630, 431, 232]}, "third": {"300 K": [726, 527, 329, 136], "600 K": [808, 610, 412, 219], "900 K": [847, 649, 450, 254]}}, "conductivity_over_relaxation_time_1e18_per_ohm_m_s": {"300 K": [0.0023, 0.023, 0.22, 1.8], "600 K": [0.0014, 0.014, 0.14, 1.2], "900 K": [0.001, 0.01, 0.1, 0.95]}, "conductivity_over_relaxation_time_by_axis_1e18_per_ohm_m_s": {"best conducting": {"300 K": [0.0036, 0.036, 0.35, 2.9], "600 K": [0.0021, 0.021, 0.21, 1.9], "900 K": [0.0015, 0.015, 0.15, 1.3]}, "second": {"300 K": [0.002, 0.02, 0.2, 1.7], "600 K": [0.0013, 0.013, 0.13, 1.2], "900 K": [0.001, 0.01, 0.099, 0.93]}, "third": {"300 K": [0.0012, 0.012, 0.12, 0.92], "600 K": [0.00074, 0.0074, 0.073, 0.67], "900 K": [0.00061, 0.0061, 0.061, 0.58]}}, "fermi_level_below_the_valence_band_top_eV": {"300 K": [-0.18, -0.12, -0.06, 0.01], "600 K": [-0.4, -0.28, -0.16, -0.03], "900 K": [-0.63, -0.46, -0.28, -0.09]}, "conductivity_mass_in_electron_masses": {"300 K": [12, 12, 13, 15], "600 K": [20, 20, 21, 23], "900 K": [27, 27, 28, 30]}, "seebeck_mass_in_electron_masses": {"300 K": [6.5, 6.5, 6.5, 5.9], "600 K": [5.1, 5.1, 5.0, 4.7], "900 K": [4.2, 4.2, 4.2, 4.0]}, "highest_power_factor_over_relaxation_time_1e10_W_per_m_K2_s": {"300 K": 4.2, "600 K": 4.8, "900 K": 4.9}, "doping_at_that_power_factor_per_cm3": {"300 K": 6e+20, "600 K": 1e+21, "900 K": 1e+21}, "seebeck_coefficient_at_that_power_factor_microvolt_per_K": {"300 K": 190, "600 K": 198, "900 K": 226}, "gap_of_these_bands_eV": 3.81}, "structure": {"cell": {"a": 5.644, "b": 8.556, "c": 14.504, "beta": 112.8}, "sites": [["Ba", "4e", 0.0019, 0.1529, 0.2855], ["Zn", "4e", 0.282, 0.1488, 0.6129], ["As", "4e", 0.3418, 0.6857, 0.0133], ["As", "4e", 0.4066, 0.5333, 0.6574], ["O", "4e", 0.0913, 0.6637, 0.9038], ["O", "4e", 0.1595, 0.5607, 0.6902], ["O", "4e", 0.307, 0.5913, 0.1093], ["O", "4e", 0.3239, 0.1211, 0.7639], ["O", "4e", 0.3276, 0.6133, 0.5375], ["O", "4e", 0.3642, 0.1515, 0.4854], ["O", "4e", 0.4821, 0.1536, 0.1486]], "relaxed_in": "r²SCAN", "starting_structure": "a measured one from the Crystallography Open Database"}, "ground_state": {"method": "r²SCAN", "program": "dft", "energy_above_hull_meV_per_atom": 0, "magnetic_order": "none"}, "notes_on_the_results": {"notes": ["The holes are so heavy that they may hop rather than move in bands, which the calculation assumes.", "The bands have a gap of 3.81 eV, against a gap of 3.81 eV without spin–orbit coupling.", "The sums count the calculated bands' states within 1.2 eV of the band edges, with BoltzTraP2's limit on the Fermi function's argument (fd._FD_XMAX) set to 60. For the second set, our script finds the mean squared velocity at each energy in bins of 0.005 meV, on up to eight randomly shifted k-meshes.", "BoltzTraP2 interpolated the bands from 495 k-points that symmetry leaves distinct, and misses further points near the edges by about 1 meV. The crystal's lattice planes lie up to 13.4 Å apart, so each k-point near a band edge was put on a line of 16 across the zone, at right angles to those planes. As a check, the sums were repeated with lines of half as many, and with a Fourier series that is smoother from one line to the next, each time with other random shifts. That changes the given tables of Seebeck coefficients and conductivities by 4% or less, with a coefficient's size taken as at least 86 μV/K and at most 500.", "The highest power factor is sought among the dopings of 10¹⁷ to 10²¹ per cm³ that give the coefficient the carriers' own sign, and leave the Fermi level within 0.5 eV of the gap. At 600 and 900 K it is still rising at one of those limits."]}, "run_times": {"this_property": ["r²SCAN+SOC single point with band energies, 3 runs (44 atoms, 16 k-points): from 86 s (bands at 22 k-points) to 5.7 min (bands at 64 k-points) on 16 vCPUs (Intel Xeon), summing to 10 min.", "r²SCAN+SOC single point with band energies, 4 runs (44 atoms, 16 k-points): from 3.9 min (bands at 99 k-points) to 13 min (bands at 98 k-points) on 16 vCPUs (Intel Xeon), summing to 32 min.", "BoltzTraP2, band interpolation and Boltzmann transport, 3 runs (44 atoms, 32 bands): from 16 s (251 irreducible k-points) to 28 s (495 irreducible k-points) on 4 vCPUs (AMD EPYC), summing to 72 s.", "Together these used 11 vCPU-hours."]}}